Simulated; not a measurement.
{"formula": "MnAu4Zn5", "space_group": "P4/mmm", "property": "relaxed structure and formation energy", "method": {"name": "r²SCAN", "program": "dft", "known_error": "On magnetic metals in our tests, it missed measured formation enthalpies by 0.08 eV per atom and volumes by 2% on average. Its competing phases and elements may have used any of our builds. Put on one zero, their energies agreed within 0.13 meV per atom in nine of ten, but about one magnetic run in fifty ended in another state."}, "notes": ["The values with spin–orbit coupling rest on a further run, with no atom moved and the spins started along c. All the others leave it out.", "The hull is built from a list of measured and predicted phases of these elements, in the same method. Most of those were relaxed by a learned potential and then loosely by DFT, which in a few left the potential's cell as it was.", "In our tests the cohesive energies of 22 transition metals missed by 0.4 eV per atom on average, and a compound carries its elements' errors in proportion.", "The states at the Fermi level are averaged over about 0.1 eV.", "A label such as Au1 counts that element's sites, in the structure's order.", "The formation energy is relative to antiferromagnetic δ-Mn (lower in r²SCAN than its usual form), fcc Au and hcp Zn.", "Our list of phases has no other structure of this formula, so none was compared.", "r²SCAN can give a metal moments that are too large, or that the real one lacks, and can choose the wrong order."], "structure": {"cell": {"a": 3.218, "c": 14.863}, "sites": [["Mn", "1a", 0, 0, 0], ["Au", "2g", 0, 0, 0.1923], ["Au", "2g", 0, 0, 0.3969], ["Zn", "1d", 0.5, 0.5, 0.5], ["Zn", "2h", 0.5, 0.5, 0.096], ["Zn", "2h", 0.5, 0.5, 0.2968]], "relaxed_in": "r²SCAN", "before_relaxation": {"source": "a calculated one from the Alexandria database", "space_group": "P4/mmm", "cell": {"a": 3.211, "c": 15.35}, "sites": [["Mn", "1a", 0, 0, 0], ["Au", "2g", 0, 0, 0.1914], ["Au", "2g", 0, 0, 0.3966], ["Zn", "1d", 0.5, 0.5, 0.5], ["Zn", "2h", 0.5, 0.5, 0.0918], ["Zn", "2h", 0.5, 0.5, 0.2956]]}}, "values": {"formation_energy_eV_per_atom": -0.197, "energy_above_hull_meV_per_atom": 36, "cohesive_energy_eV_per_atom": 2.62, "band_gap_eV": 0.0, "states_at_fermi_level_per_eV_per_atom": 0.23, "unenhanced_sommerfeld_coefficient_mJ_per_K2_per_mol_of_atoms": 0.55, "density_g_per_cm3": 12.62, "volume_Å3_per_atom": 15.39, "magnetic_order": "antiferromagnetic", "kind_of_order_is_decided_in_this_method": true, "net_moment_μB_per_formula_unit": 0.0, "formation_energy_with_spin_orbit_eV_per_atom": -0.204, "band_gap_with_spin_orbit_eV": 0.0, "states_at_fermi_level_with_spin_orbit_per_eV_per_atom": 0.24, "dimensions_of_bonding": 3, "is_polar": false, "nearest_neighbours_Å": {"Au–Zn": 2.69, "Mn–Zn": 2.69}, "neighbours": {"Mn": "8 Zn at 2.69 Å and 2 Au at 2.86 Å", "Au1": "8 Zn (4 at 2.69 and 4 at 2.75 Å), 1 Mn at 2.86 Å and 1 Au at 3.04 Å", "Au2": "8 Zn (4 at 2.72 and 4 at 2.74 Å) and 6 Au (1 at 3.04, 1 at 3.06 and 4 at 3.22 Å)", "Zn1": "8 Au at 2.74 Å and 6 Zn (2 at 3.02 and 4 at 3.22 Å)", "Zn2": "4 Mn at 2.69 Å, 4 Au at 2.69 Å and 2 Zn at 2.85 and 2.98 Å", "Zn3": "8 Au (4 at 2.72 and 4 at 2.75 Å) and 6 Zn (1 at 2.98, 1 at 3.02 and 4 at 3.22 Å)"}, "shortest_distances_of_other_pairs_Å": {"Mn–Mn": 3.22}, "lowest_mixture_of_other_formulas": [{"formula": "Au2Zn3", "space_group": "Cmcm", "share_of_atoms": 0.667, "formation_energy_eV_per_atom": -0.211, "structure_is_from": "Alexandria"}, {"formula": "MnAu", "space_group": "P4/mmm", "share_of_atoms": 0.2, "formation_energy_eV_per_atom": -0.345, "structure_is_from": "the Materials Project"}, {"formula": "AuZn3", "space_group": "Pm-3n", "share_of_atoms": 0.133, "formation_energy_eV_per_atom": -0.18, "structure_is_from": "the Materials Project"}], "energy_above_that_mixture_meV_per_atom": 36}, "notes_on_the_results": {"notes": ["DFT reaches this structure both by itself and after a learned potential has taken the relaxation's first steps. No distortion of lower symmetry was looked for, except any that an order of spins or orbitals brings, so the crystal may be unstable against one."]}, "run_times": {"relaxation_and_ground_state": ["The learned potential PET-OMat, first guess at the structure, which DFT may not use (10 atoms): 8 s on 4 vCPUs (Intel Xeon).", "r²SCAN single point, 11 runs (10 atoms, spin-polarised): from 12 s (50 k-points) to 56 s (576 k-points) on 4 vCPUs (AMD EPYC), summing to 5.1 min.", "r²SCAN single point, 21 runs (spin-polarised): from 9 s (10 atoms, 648 k-points, light settings) to 98 s (40 atoms, 128 k-points, light settings) on 16 vCPUs (AMD EPYC), summing to 8.2 min.", "r²SCAN relaxation, 9 runs (spin-polarised): from 12 s (20 atoms, 128 k-points, 4 steps) to 80 s (20 atoms, 288 k-points, 10 steps) on 16 vCPUs (AMD EPYC), summing to 4.3 min.", "r²SCAN relaxation (10 atoms, 98 k-points, spin-polarised, 6 steps): 29 s on 4 vCPUs (AMD EPYC).", "r²SCAN single point (20 atoms, 288 k-points, spin-polarised): 4.3 min on 16 vCPUs (Intel Xeon).", "r²SCAN relaxation (20 atoms, 288 k-points, spin-polarised, 15 steps): 34 min on 16 vCPUs (AMD EPYC).", "r²SCAN single point with band energies (20 atoms, 288 k-points, bands at 102 k-points, spin-polarised): 47 s on 16 vCPUs (AMD EPYC).", "r²SCAN single point with density of states (20 atoms, 98 k-points, 784-point k-mesh for the density of states, spin-polarised): 38 s on 16 vCPUs (AMD EPYC).", "r²SCAN+SOC single point with density of states (20 atoms, 98 k-points, 784-point k-mesh for the density of states): 2.5 min on 16 vCPUs (AMD EPYC).", "Together these used 15 vCPU-hours."]}}